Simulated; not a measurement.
{"formula": "C14H14O2Se2", "space_group": "P-1", "property": "band gap", "method": {"name": "HSE06, without phonons or spin–orbit coupling, but for the values that name the coupling", "program": "dft", "known_error": ""}, "notes": ["Coordinates of k are in the reciprocal axes of the conventional cell."], "structure": {"cell": {"a": 8.106, "b": 8.801, "c": 9.624, "alpha": 73.21, "beta": 80.54, "gamma": 78.05}, "sites": [["C", "2i", 0.0953, 0.4366, 0.179], ["C", "2i", 0.1062, 0.591, 0.1827], ["C", "2i", 0.1824, 0.3754, 0.0645], ["C", "2i", 0.1846, 0.9479, 0.6181], ["C", "2i", 0.1954, 0.7855, 0.4416], ["C", "2i", 0.2049, 0.683, 0.0711], ["C", "2i", 0.2157, 0.0789, 0.6571], ["C", "2i", 0.2359, 0.9276, 0.4783], ["C", "2i", 0.2822, 0.4673, 0.9514], ["C", "2i", 0.2925, 0.6214, 0.9566], ["C", "2i", 0.2982, 0.1938, 0.5544], ["C", "2i", 0.3231, 0.0424, 0.3773], ["C", "2i", 0.3527, 0.175, 0.4146], ["C", "2i", 0.3745, 0.3982, 0.8295], ["H", "2i", 0.0192, 0.3632, 0.2651], ["H", "2i", 0.0385, 0.6378, 0.2726], ["H", "2i", 0.0809, 0.7491, 0.5104], ["H", "2i", 0.1164, 0.8609, 0.6979], ["H", "2i", 0.1698, 0.8185, 0.328], ["H", "2i", 0.1746, 0.0913, 0.7671], ["H", "2i", 0.216, 0.8033, 0.0728], ["H", "2i", 0.2832, 0.3543, 0.7843], ["H", "2i", 0.3228, 0.2977, 0.5814], ["H", "2i", 0.361, 0.6165, 0.5576], ["H", "2i", 0.3706, 0.6932, 0.8708], ["H", "2i", 0.4183, 0.2637, 0.3348], ["H", "2i", 0.4677, 0.2926, 0.8734], ["H", "2i", 0.4523, 0.5495, 0.3342], ["O", "2i", 0.3318, 0.6519, 0.4566], ["O", "2i", 0.4571, 0.5123, 0.7189], ["Se", "2i", 0.1647, 0.1599, 0.0667], ["Se", "2i", 0.4089, 0.0236, 0.1831]], "relaxed_in": "r²SCAN+rVV10", "starting_structure": "a measured one from the Crystallography Open Database"}, "values": {"band_gap_eV": 3.37, "gap_type": "indirect", "valence_top_at": "zone-boundary point k = (0.5, 0.5, 0)", "conduction_bottom_at": "Γ", "least_direct_gap_eV": 3.41, "least_direct_gap_at": "zone-boundary point k = (0.5, 0.5, 0)", "band_gap_with_spin_orbit_eV": 3.37}, "ground_state": {"method": "r²SCAN+rVV10", "program": "dft", "energy_above_hull_meV_per_atom": 186, "band_gap_eV": 2.55, "magnetic_order": "none"}, "notes_on_the_results": {"notes": ["Spin–orbit coupling doesn't change the gap in r²SCAN on this structure, and so is taken not to change HSE06's.", "The remaining notes are on the crystal's structure and ground state.", "Its volume ends 5% smaller than in the measured structure from which it began. The calculation leaves out thermal and zero-point expansion."]}, "run_times": {"this_property": ["HSE06 single point with band energies (64 atoms, 18 k-points, bands at 7 k-points): 43 s on 32 vCPUs (Intel Xeon).", "r²SCAN single point, 2 runs (64 atoms): 20 s (75 k-points) and 22 s (18 k-points) on 16 vCPUs.", "r²SCAN single point with band energies, 4 runs (64 atoms, 18 k-points): from 15 s (bands at 15 k-points) to 68 s (bands at 59 k-points) on 16 vCPUs (Intel Xeon), summing to 2.4 min.", "r²SCAN+SOC single point with band energies (64 atoms, 18 k-points, with a search for the band edges over many further k-points): 35 s on 16 vCPUs (Intel Xeon).", "Together these used 82 vCPU-minutes.", "Of these, the runs added for a study of the band edges with spin–orbit coupling (methods run: r²SCAN, r²SCAN+SOC) used 59 vCPU-minutes.", "A calculation may also rest on runs that weren't added for it."]}}